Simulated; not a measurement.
{"formula": "FeB4", "space_group": "Pnnm", "property": "a calculation that gave no result", "of": {"calculation": "magnetocrystalline anisotropy", "settings": {"functional": "r2SCAN", "self-consistent": false}}, "method": {"name": "magnetocrystalline anisotropy, for the crystal as relaxed in r²SCAN", "program": "dft"}, "notes": ["The remaining notes are on the crystal's structure and ground state.", "The measured crystal that matches it was made under high pressure, and may be only metastable at normal pressure.", "r²SCAN puts the magnetic metals Cr, Fe and Co too low in energy beside many of their compounds, so one that has been made can seem unstable, most of all where that element is among its competing phases."], "caution": "The crystal's structure or ground state is in some doubt; see the notes after the results.", "structure": {"cell": {"a": 4.515, "b": 5.251, "c": 2.997}, "sites": [["Fe", "2a", 0, 0, 0], ["B", "4g", 0.1618, 0.3731, 0], ["B", "4g", 0.2478, 0.6874, 0]], "relaxed_in": "r²SCAN", "starting_structure": "a measured one from the Crystallography Open Database"}, "ground_state": {"method": "r²SCAN", "program": "dft", "energy_above_hull_meV_per_atom": 14, "magnetic_order": "ferromagnetic", "kind_of_order_is_decided_in_this_method": false}, "notes_on_the_results": {"notes": ["The anisotropy is not settled, since the spins' response to spin–orbit coupling could not be solved.", "The remaining notes are on the crystal's structure and ground state.", "The magnetic order is undecided, since the lowest states are too close to rank with confidence. DFT often gives a metal weak moments that the real one lacks, so this one's may not be real."]}, "run_times": {"this_calculation": ["r²SCAN single point with force-theorem magnetic anisotropy, stopped by an error (10 atoms, 512 k-points, spin-polarised): 26 s on 16 vCPUs (AMD EPYC)."]}}